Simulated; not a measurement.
{"material": "amorphous Sn₇₁Mg₂₂Ga₇ oxide", "nominal_atomic_percent": {"Ga": 2.55, "Mg": 8.01, "O": 63.57, "Sn": 25.87}, "how_its_cells_were_made": "The learned potential PET-MAD-S 1.6 cooled 6 melts of about 99 atoms (starting temperature 3400 to 3700 K) at 75 to 82 K/ps, with its pressure corrected to DFT's, to 45% of their starting temperature, and then to 300 K in a few ps. VASP, in r²SCAN+rVV10 without spin, then relaxed each glass's atoms and volume at 0 K. Springs kept the hot anions from pairing. So fast a quench leaves more disorder than a real glass has, and the composition may really crystallise or unmix.", "cell": "Number 2 of 6. One cell's values scatter about the glass's.", "atoms_in_the_cell": {"Ga": 2, "Mg": 8, "O": 63, "Sn": 26}, "structure": {"method": "A learned potential's quench, last relaxed in r²SCAN+rVV10 by our DFT code.", "cubic_cell_side_angstrom": 10.766, "positions_angstrom": {"Ga": [[6.4, 2.31, 7.1], [6.62, 0.14, 2.09]], "Mg": [[3.64, 10.47, 1.95], [1.72, 7.22, 2.61], [9.37, 8.75, 2.88], [5.5, 5.28, 9.74], [7.1, 7.82, 1.31], [9.69, 8.19, 6.13], [2.35, 6.76, 8.17], [8.28, 2.95, 2.06]], "O": [[2.48, 9.76, 3.43], [7.49, 1.42, 3.03], [3.59, 1.47, 9.64], [1.14, 0.26, 8.85], [4.18, 4.84, 3.97], [7.96, 4.68, 5.21], [9.49, 2.62, 4.08], [8.7, 1.95, 0.4], [10.76, 4.27, 6.83], [2.96, 8.19, 6.92], [5.67, 6.51, 0.56], [0.83, 6.41, 0.95], [3.9, 4.08, 9.92], [2.01, 8.28, 9.98], [4.23, 6.94, 8.97], [1.55, 7.4, 4.54], [1.78, 10.76, 0.75], [0.47, 8.74, 2.12], [2.88, 5.51, 6.66], [0.56, 6.88, 7.08], [6.47, 3.55, 10.16], [9.93, 9.89, 10.71], [1.87, 3.96, 4.68], [6.18, 7.25, 3.08], [4.85, 3.85, 1.67], [9.74, 7.11, 9.65], [9.31, 9.16, 7.88], [2.84, 2.69, 7.14], [9.54, 4.37, 9.7], [1.81, 4.04, 1.91], [7.5, 9.38, 2.59], [1.35, 5.15, 9.22], [9.65, 1.42, 8.85], [6.87, 6.14, 8.69], [5.15, 10.57, 3.15], [7.27, 4.73, 2.51], [8.74, 7.43, 4.38], [6.09, 0.71, 0.4], [3.82, 1.62, 1.61], [0.37, 9.67, 6.1], [3.48, 6.79, 1.91], [3.1, 0.1, 5.95], [8.77, 6.57, 7.18], [0.99, 2.74, 10.29], [5.5, 3.95, 6.87], [4.31, 2.38, 4.59], [8.07, 9.65, 5.42], [1.79, 1.73, 3.51], [7.95, 3.44, 7.52], [9.87, 4.21, 1.85], [4.37, 9.91, 8.56], [8.95, 7.18, 1.67], [10.51, 5.18, 4.13], [6.63, 9.02, 7.9], [6.53, 1.21, 5.67], [10.66, 1.56, 1.84], [9.41, 1.32, 6.25], [4.25, 9.44, 0.36], [7.21, 8.85, 10.38], [6.71, 1.31, 8.62], [5.19, 9.25, 5.44], [6.02, 6.98, 6.05], [10.02, 10.41, 3.71]], "Sn": [[0.08, 8.15, 0.23], [1.19, 5.69, 5.53], [3.7, 3.91, 5.81], [2.17, 9.2, 5.39], [2.45, 3.14, 8.96], [4.75, 0.44, 4.98], [8.19, 2.75, 9.48], [0.91, 0.03, 2.67], [4.88, 8.28, 7.27], [0.45, 4.56, 0.33], [0.44, 3.25, 3.2], [10.59, 1.02, 10.66], [10.35, 0.02, 7.57], [5.31, 5.61, 2.46], [8.05, 7.87, 8.79], [7.04, 5.44, 6.81], [4.88, 2.5, 0.13], [9.3, 3.36, 5.91], [8.51, 0.62, 4.55], [2.76, 10.33, 9.77], [10.28, 5.63, 8.3], [8.83, 5.78, 3.14], [3.87, 7.5, 0.12], [3.38, 3.08, 2.89], [6.12, 10.31, 9.49], [6.81, 8.37, 4.55]]}}, "density": {"method": "The volume that VASP's r²SCAN+rVV10 gave after the learned potential's quench.", "known_error": "It was 4% from the measured density (root mean square) in 45 oxide glasses and dense films.", "g_per_cm3": 5.89}, "thermal_conductivity": {"method": "Calculated by the harmonic theory of Allen and Feldman, in r²SCAN+rVV10 without spin, by our plane-wave PAW DFT code. That relaxed the cell's atoms again at its volume, to 0.003 eV/Å, and found its force constants by perturbation theory, at 500 eV and Γ. They were interpolated to 4×4×4 wavevectors, with the long-ranged forces of the Born charges. A mode's diffusivity sums its couplings to the others by the heat flux, and we gave that sum's delta function a Gaussian's standard deviation of 1.2 meV, which is four spacings of the lower half of the modes. The modes have Bose–Einstein statistics, and the structure is frozen at every temperature. Anharmonicity, the long free paths of sound waves, any electrons' heat and a film's interfaces are left out.", "known_error": "It usually reads low, and it failed its check on films. For about 55 bulk oxide glasses at room temperature, it gave a median 0.8 of the measured value, and 0.65 to 1.1 for eight in ten. About a quarter of those were measured as diffusivities, which we multiplied by our own heat capacities. For 19 oxide and nitride films the median was 0.8 too, but that range was 0.5 to 1.6, and it predicted the changes between one laboratory's films no better than assuming none. In–Zn and In–Ga–Zn oxides read 0.45 to 0.75, and no oxide of Hf or Zr could be checked. Other temperatures are nearly unchecked, and the cold values can be much lower still, as Si₃N₄'s was at 100 K.", "at_300_k_w_per_m_k": 0.818, "along_x_y_and_z_at_300_k_w_per_m_k": [0.795, 0.824, 0.835], "by_temperature_w_per_m_k": {"100 K": 0.431, "150 K": 0.584, "200 K": 0.69, "250 K": 0.765, "300 K": 0.818, "400 K": 0.883, "500 K": 0.919, "600 K": 0.941}}, "dielectric_response": {"method": "Perturbation theory in r²SCAN+rVV10 by our DFT code, on a shifted 2×2×2 mesh, with the ions' part from the harmonic modes at Γ. One soft mode can dominate that part in a cell.", "known_error": "These weren't themselves checked against measurements. In 356 oxide cells both constants were a median 2% above those of a method in VASP, whose static constant erred by about 25% against measured oxides. That one was 1.6 to 1.8 times too high for five of nine films with much La or Zr, and only 0.4 to 0.6 of the four highest measured constants, those of Nb₂O₅, SrTa₂O₆, LaLuO₃ and a bismuth borate.", "electronic_dielectric_constant": 3.98, "static_dielectric_constant": 14.8, "mean_born_charges_e": {"Ga": 2.88, "Mg": 2.11, "O": -2.02, "Sn": 4.03}}, "run_times": ["r²SCAN+rVV10 relaxation, perturbation theory with a field and Allen–Feldman sums in our DFT code (99 atoms): 666 s on 16 vCPUs (AMD EPYC)."]}